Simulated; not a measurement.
{"formula": "Mg3(BO3)2", "space_group": "Pnnm", "property": "the electronic and static permittivities, Born charges and optical vibrations at Γ", "method": {"name": "the dielectric response, starting from the crystal as relaxed in PBE", "program": "our DFT code", "run_in": "PBE", "as_run": ["Our DFT code calculated the response to a field and the vibrations at Γ by perturbation theory in PBE, for the relaxed crystal."], "by_quantity": ["birefringence: PBE, of the electrons alone, at long wavelengths; in size", "refractive index: PBE, of the electrons alone, at long wavelengths"], "in_general": "Perturbation theory gives the electronic permittivity and, except in most magnets, the Born charges. Where it can't take the ground state's functional, another stands in. Harmonic vibrations give the ions' part. Against measurements, r²SCAN's electronic permittivity was typically 5% off (HSE06's 2%), at worst 31% high or 66% low, and the top frequency 3%. Across 120 crystals, r²SCAN's static permittivity was typically 4% off below 20, and 21% above. Our DFT code gives the electrons' response and force constants. A repeat uses VASP. Our own scripts take slopes where runs give only forces or Berry phases, impose symmetry and sum rules, find the modes, and apply Gonze and Lee's formulas."}, "notes": ["Our DFT code calculated the response to a field and the vibrations at Γ by perturbation theory in PBE, for the relaxed crystal."], "values": {"electronic_permittivity": 2.89, "static_permittivity": 7.8, "refractive_index": 1.701, "birefringence": 0.023, "lowest_optical_vibration_at_Γ_in_cm⁻¹": 145, "highest_vibration_at_Γ_without_the_longitudinal_shift_in_cm⁻¹": 1280, "highest_vibration_at_Γ_with_the_longitudinal_shift_in_cm⁻¹": 1371}, "structure": {"cell": {"a": 4.54, "b": 5.461, "c": 8.507}, "sites": [["Mg", "2a", 0, 0, 0], ["Mg", "4f", 0, 0.5, 0.187], ["B", "4g", 0.4544, 0.2552, 0], ["O", "4g", 0.2509, 0.6797, 0], ["O", "8h", 0.2011, 0.7046, 0.3614]], "relaxed_in": "PBE", "starting_structure": "a measured one from the Crystallography Open Database"}, "notes_on_the_results": {"notes": ["Electronic permittivity ε∞, with the ions held: 2.94 along a, 2.86 along b and 2.87 along c, with a mean of 2.89. Well below the gap and above the vibrations, the mean gives a refractive index of 1.701, and the birefringence is 0.023.", "Born charges in e, as means over directions: Mg1 +2.01 (principal values +1.60, +2.15 and +2.29), Mg2 +2.15, B +2.06 (principal values +1.25, +2.29 and +2.65), O1 −1.79 (principal values −2.48, −1.63 and −1.26), O2 −1.72 (principal values −2.27, −1.49 and −1.38).", "Static permittivity, with the ions free and the cell held: 8.12 along a, 7.70 along b and 7.68 along c, with a mean of 7.83. Of the 4.94 that the ions add to the mean, 0.94 comes from the vibration at 314 cm⁻¹ (kinetic energy 70% Mg and 23% O), 0.81 from that at 344 cm⁻¹ (52% Mg and 47% O) and 0.50 from that at 402 cm⁻¹ (50% Mg and 48% O). The lowest vibration that adds 0.1 or more is at 145 cm⁻¹ (60% O, 27% Mg and 13% B), and adds 0.13. The polar vibrations' mean frequency, weighted by what each adds and taken over inverse squares, is 322 cm⁻¹.", "Optical vibrations at Γ, without the longitudinal shift, run from 145 to 1280 cm⁻¹, and number 63. The lowest one's kinetic energy is 60% O, 27% Mg and 13% B, and the highest one's 70% B and 29% O. With the field that a long polar wave brings, the highest frequency in any direction is 1371 cm⁻¹."]}, "run_times": {"this_calculation": ["Our DFT code, PBE DFPT Γ-point phonons, permittivity and Born charges with their ground state (22 atoms, 48 k-points): 64 s on 16 vCPUs (AMD EPYC)."]}}